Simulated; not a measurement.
{"formula": "MgZnTe2", "space_group": "Pmn2_1", "property": "lattice thermal conductivity", "of": {"temperature_K": 600}, "method": {"name": "the phonons' Boltzmann equation with three-phonon, four-phonon and isotope scattering, and wave-like tunnelling between branches, on forces from r²SCAN+rVV10", "program": "The DFT code, phono3py 4.13 and FourPhonon 1.3, with our own scripts for the force constants", "known_error": "In our tests near 300 K, some in PBEsol, crystals that were too anharmonic for this method or had imaginary modes came out at 0.3 to 4 times the measured value."}, "notes": ["Mg and Zn are ordered here on sites with like surroundings, over which a real sample may mix them at random. The conductivity is the ordered model's. Scattering by disorder is left out, so the disordered alloy's may be several times lower, above all where it mixes unlike masses.", "An element's sites are numbered in the order in which the structure lists them.", "Wavevectors q are in the reciprocal axes of the conventional cell.", "The values leave out spin–orbit coupling.", "The remaining notes are on the crystal's structure and ground state.", "The gap in r²SCAN+rVV10 is typically 20 to 30% too narrow, by our tests.", "With spin–orbit coupling a gap in r²SCAN+rVV10 is usually too narrow, so it needn't be nearer the real one than the gap without."], "caution": "Some of these results are doubtful; see the notes after them.", "structure": {"cell": {"a": 4.396, "b": 7.728, "c": 7.226}, "sites": [["Mg", "2a", 0, 0.086, 0], ["Zn", "2a", 0, 0.4233, 0.4981], ["Te", "2a", 0, 0.0997, 0.617], ["Te", "2a", 0, 0.4262, 0.1305]], "relaxed_in": "r²SCAN+rVV10", "starting_structure": "a calculated one from the Alexandria database"}, "values": {"conductivity_W_per_m_K": null}, "ground_state": {"method": "r²SCAN+rVV10", "program": "dft", "energy_above_hull_meV_per_atom": 21, "magnetic_order": "none"}, "notes_on_the_results": {"notes": ["The conductivity isn't settled, since in displacements as large as thermal motion's at 600 K the cubic forces are 32.1% of the harmonic ones, and we trust force constants of the lattice at rest only up to 30%. Its phonons' widths are on average 3.0% of their frequencies. The fitted force constants give no imaginary phonon.", "The solution itself came to 3.93 W/(m K), as a mean over directions. That and the figures below may be far off, and count as no values. In our tests, crystals that were too anharmonic mostly came out at 0.4 to 0.9 times their measured conductivities, but CuI at 4 times. The force constants were fitted to the forces in 178 randomly displaced supercells, with Born charges found by perturbation theory with r²SCAN.", "By direction, the solution came to 4.18 W/(m K) along a, 3.68 along b and 3.94 along c.", "The heat capacity is 1.33 MJ/(m³ K). In displacements as large as classical thermal motion's, the cubic forces are 32% of the harmonic ones. The strongest bonds set that figure, which says little of a loosely held atom. Over all the modes, most of which carry little heat, the phonons' widths are on average 3.0% of their frequencies, and would be 1.1% without four-phonon scattering. Four-phonon collisions make 31% of the scattering of those that carry the heat.", "Half of the heat is carried by phonons below 31 cm⁻¹, and nine tenths below 73, in a spectrum that reaches 294 and whose widest gap runs from 185 to 244. Half is carried by free paths of over 74 nm, in modes that hold 0.99% of the heat capacity. Half is carried by phonons that are faster than 1.8 km/s, and half by those that live longer than 44 ps. These medians follow whichever modes still carry the heat, so more scattering can raise them.", "By frequency, 22% of the heat is carried below 20 cm⁻¹, and from there, in steps of 10 cm⁻¹, the shares are 26, 16, 9, 8, 6, 3, 3 and 2%, with 3% above 100. By branch, counted from the lowest at each wavevector, the first 6 carry 23, 27, 22, 4, 3 and 3%, and the other 18 together 17%.", "These are the 8 modes with the largest shares of the heat on this mesh of 1,377 wavevectors, each with its number of equivalent wavevectors, its frequency, speed and lifetime, and their joint share: branch 3 at q = (0, 0, 1/9), ×2, 21 cm⁻¹, 4.0 km/s, 140 ps, 3.0%; branch 3 at q = (0, 1/9, 1/9), ×4, 27 cm⁻¹, 3.7 km/s, 91 ps, 2.6%; branch 3 at q = (1/17, 1/9, 1/9), ×8, 31 cm⁻¹, 3.6 km/s, 55 ps, 2.5%; branch 3 at q = (0, 1/9, 0), ×2, 18 cm⁻¹, 3.8 km/s, 150 ps, 2.5%; branch 3 at q = (1/17, 1/9, 0), ×4, 25 cm⁻¹, 3.6 km/s, 88 ps, 2.2%; branch 3 at q = (1/17, 0, 1/9), ×4, 25 cm⁻¹, 3.6 km/s, 80 ps, 2.1%; branch 2 at q = (1/17, 1/9, 1/9), ×8, 17 cm⁻¹, 2.1 km/s, 130 ps, 2.1%; branch 3 at q = (1/17, 0, 0), ×2, 17 cm⁻¹, 3.8 km/s, 120 ps, 1.8%. The modes nearest Γ also stand for the longer waves that the mesh misses, so their shares, and those of the lowest frequencies, depend on the mesh. The four-phonon rates are sampled at random, so the lifetime and share of a mode that is scattered mostly that way can be far off.", "It would be 51% higher without four-phonon scattering, 1% higher with one isotope of each element, and the same by relaxation times, which treat every collision as resisting the flow. Tunnelling between modes gives 2% of it, or 0.10 W/(m K), which is left out of the shares of the heat above. Our own correction for the longest sound waves, which phono3py's mesh samples poorly, gives 11% of the conductivity. In grains of 100 nm, whose walls scatter every phonon, it is 2.26 W/(m K), or 58% as much. That includes 0.10 W/(m K) of tunnelling, which was calculated again with the walls' scattering added to the modes' widths. Of the heat in those grains, tunnelling aside, half is carried below 43 cm⁻¹ and nine tenths below 87, and the lowest three branches carry 56%. With tunnelling, the conductivity within such a grain is 2.57 W/(m K) along a, 2.08 along b and 2.12 along c.", "By the fitted force constants, the lowest optical mode at Γ is 39 cm⁻¹, moving the atoms mostly along a, with 77% of its kinetic energy on Te (56% on Te1 and 21% on Te2), 12% on Zn and 10% on Mg; and the lowest mode of the waves that double the cell, at q = (0, 1/2, 0), is 30 cm⁻¹, moving the atoms mostly along a, with 64% of its kinetic energy on Te (64% on Te2) and 36% on Zn. Under 40 cm⁻¹ the fit can be off by tens of cm⁻¹, and can hide a weak instability. A mode can be low because its atoms are heavy, so these shares needn't show which atom is held most loosely.", "A separate calculation of its harmonic spectrum, by frozen waves, found no imaginary mode at its own wavevectors.", "The remaining notes are on the crystal's structure and ground state.", "Another structure of this formula, one from Alexandria in space group I-42d, lies 5 meV per atom below the crystal."]}, "run_times": {"this_property": ["Drawing of randomly displaced supercells: 1 s on 4 vCPUs (AMD EPYC).", "r²SCAN+rVV10 single point, 158 runs: from 6 s (24 atoms, 12 k-points) to 23 s (40 atoms, 2×2×2 k-mesh) on 16 vCPUs, summing to 29 min.", "r²SCAN+rVV10 single point, 24 runs (24 atoms): from 14 s to 23 s (both of those: 2×2×2 k-mesh) on 4 vCPUs (AMD EPYC), summing to 7.5 min.", "r²SCAN DFPT permittivity and Born charges with their ground state (8 atoms, 60 k-points, 200-point k-mesh for the density and further k-points of its own for the field's response): 43 s on 16 vCPUs (AMD EPYC).", "phono3py and FourPhonon, phonon Boltzmann transport with three-phonon scattering and randomly sampled four-phonon processes, after a fit of force constants to given forces (8 atoms, 1,377 three-phonon q-points): 4.1 min on 16 vCPUs (Intel Xeon).", "Together these used 9.4 vCPU-hours."]}}